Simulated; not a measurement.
{"material": "amorphous Sb₄₆Ge₁₃Se₄₁", "nominal_atomic_percent": {"Ge": 13.0, "Sb": 46.0, "Se": 41.0}, "how_its_cells_were_made": "A learned potential (a NEP) cooled 6 melts of about 100 atoms (starting temperature 1200 K) at 0.7 K/ps, under 0.3 GPa, and another, PET-MAD, annealed them. VASP, in r²SCAN+rVV10 without spin, then relaxed each glass's atoms and volume at 0 K. The melts were cooled under a load, which was chosen to bring six trial glasses near their measured densities. So fast a quench leaves more disorder than a real glass has, and the composition may really crystallise or unmix.", "cell": "Number 1 of 6. One cell's values scatter about the glass's.", "atoms_in_the_cell": {"Ge": 13, "Sb": 46, "Se": 41}, "structure": {"method": "A learned potential's quench, last relaxed in r²SCAN+rVV10 by our DFT code.", "cubic_cell_side_angstrom": 14.501, "positions_angstrom": {"Ge": [[4.9, 11.61, 3.54], [9.56, 5.11, 2.1], [7.48, 4.45, 0.9], [1.05, 2.72, 13.04], [0.46, 13.52, 13.81], [13.83, 13.82, 8.34], [9.6, 5.15, 8.13], [1.28, 11.06, 7.33], [6.61, 11.09, 11.57], [12.26, 4.72, 5.95], [1.62, 10.05, 13.79], [2.94, 7.78, 6.85], [12.67, 7.08, 12.48]], "Sb": [[9.2, 10.36, 11.36], [1.82, 8.83, 2.99], [4.39, 0.53, 3.37], [8.65, 3.9, 4.39], [12.84, 9.66, 11.83], [4.78, 1.83, 0.74], [14.19, 3.99, 10.25], [8.87, 13.86, 4.02], [13.7, 8.49, 1.61], [13.22, 5.18, 3.54], [13.65, 10.79, 14.33], [4.69, 6.68, 1.52], [6.74, 3.23, 8.67], [8.23, 2.5, 12.31], [6.25, 1.45, 5.43], [12.23, 7.83, 4.1], [7.02, 8.07, 9.01], [6.87, 0.37, 8.2], [9.67, 7.72, 2.65], [0.92, 8.8, 10.71], [7.66, 1.8, 0.59], [8.62, 11.7, 8.85], [13.77, 0.7, 6.05], [10.67, 12.78, 12.1], [2.15, 0.36, 6.19], [11.16, 1.49, 8.96], [5.5, 2.72, 11.23], [4.41, 13.59, 14.3], [7.77, 9.87, 4.98], [1.18, 5.18, 5.16], [11.69, 13.29, 1.44], [7.68, 10.9, 1.06], [11.49, 11.44, 5.93], [6.64, 5.57, 13.03], [10.23, 6.27, 13.28], [4.78, 0.08, 10.23], [6.5, 13.62, 12.35], [5.12, 9.1, 12.62], [4.51, 3.35, 6.77], [0.22, 1.31, 2.18], [14.39, 6.26, 14.37], [9.06, 0.25, 10.65], [12.24, 11.7, 8.65], [13.59, 12.87, 4.44], [9.69, 11.18, 3.14], [6.0, 6.15, 6.85]], "Se": [[11.09, 3.89, 9.89], [10.13, 13.61, 6.29], [5.81, 4.62, 2.68], [2.64, 2.0, 8.11], [13.26, 3.24, 12.56], [4.21, 5.32, 13.87], [6.12, 9.52, 2.64], [13.05, 0.53, 14.43], [7.17, 7.98, 13.89], [2.36, 10.96, 11.75], [10.6, 2.98, 5.89], [2.33, 2.07, 4.05], [10.61, 8.4, 0.29], [2.06, 4.25, 11.56], [11.44, 6.65, 6.98], [1.74, 7.71, 13.1], [6.24, 13.03, 1.75], [4.94, 7.5, 10.6], [1.45, 3.19, 0.84], [3.21, 9.88, 7.97], [9.24, 9.69, 7.3], [10.97, 0.68, 2.99], [8.27, 6.31, 5.32], [3.23, 5.96, 8.24], [4.71, 7.8, 5.25], [13.89, 9.79, 8.08], [1.87, 0.56, 12.43], [1.56, 12.99, 8.7], [6.5, 12.09, 5.46], [1.27, 11.53, 5.01], [6.04, 11.36, 9.22], [9.54, 13.28, 14.37], [8.9, 6.61, 10.04], [13.32, 0.68, 10.24], [1.57, 13.71, 1.57], [0.78, 7.67, 5.84], [3.11, 10.21, 1.08], [11.29, 4.6, 0.51], [14.24, 3.97, 7.05], [13.47, 6.57, 10.28], [2.22, 6.31, 2.3]]}}, "density": {"method": "The volume that VASP's r²SCAN+rVV10 gave after the learned potential's quench.", "known_error": "It was about 4% under the measured density in 32 chalcogenide glasses and films.", "g_per_cm3": 5.33}, "thermal_conductivity": {"method": "Calculated by the harmonic theory of Allen and Feldman, in r²SCAN+rVV10 without spin, by our plane-wave PAW DFT code. That relaxed the cell's atoms again at its volume, to 0.003 eV/Å, and found its force constants by perturbation theory, at 300 eV and Γ. They were interpolated to 4×4×4 wavevectors, with the long-ranged forces of the Born charges. A mode's diffusivity sums its couplings to the others by the heat flux, and we gave that sum's delta function a Gaussian's standard deviation of 0.34 meV, which is four spacings of the lower half of the modes. The modes have Bose–Einstein statistics, and the structure is frozen at every temperature. Anharmonicity, the long free paths of sound waves, any electrons' heat and a film's interfaces are left out.", "known_error": "It usually reads low, and it failed its check on changes. For about 35 chalcogenide glasses and films at room temperature, it gave a median of about 0.75 of the measured value, and 0.6 to 1.15 for eight in ten. Most bulk selenides read about 0.7, as did Ge₂Sb₂Te₅, the best-measured film, while one laboratory's films and two Te-rich glasses mostly read high. It followed the changes among bulk Ge–Ga–Se glasses, but among like tellurides it did worse than assuming none. Other temperatures are unchecked, and many such glasses soften or crystallise below 600 K.", "cautions": ["Some of these results are doubtful; see the notes after them."], "at_300_k_w_per_m_k": 0.146, "along_x_y_and_z_at_300_k_w_per_m_k": [0.145, 0.137, 0.157], "by_temperature_w_per_m_k": {"100 K": 0.135, "150 K": 0.142, "200 K": 0.144, "250 K": 0.145, "300 K": 0.146, "400 K": 0.147, "500 K": 0.147, "600 K": 0.147}, "notes_on_the_results": {"cautions": ["In this cell, some interpolated modes away from Γ are imaginary, and are left out."]}}, "dielectric_response": {"method": "Perturbation theory in r²SCAN+rVV10 by our DFT code, on one shifted k-point, with the ions' part from the harmonic modes at Γ. One soft mode can dominate that part in a cell.", "known_error": "These weren't checked against measurements, and defect levels in a quenched cell's gap can inflate them. In 99 chalcogenide cells the electronic constant was a median 6% above that of a method in VASP, and the static one 9%. In this cell, the program warned that the k-points may be too few for this response.", "electronic_dielectric_constant": 14.1, "static_dielectric_constant": 65.8, "mean_born_charges_e": {"Ge": 1.99, "Sb": 1.37, "Se": -2.17}}, "run_times": ["r²SCAN+rVV10 relaxation, perturbation theory with a field and Allen–Feldman sums in our DFT code (100 atoms): 1,177 s on 16 vCPUs (AMD EPYC)."]}